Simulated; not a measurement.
{"formula": "Ti2RhIrAs2", "space_group": "Pm", "property": "point defect", "of": {"defect": "Sn on As's site", "site": ["As", "1b", 0.6247, 0.5, 0.375]}, "method": {"name": "r²SCAN supercell at one k-point, searched from several starting structures in PBEsol, corrected for its size, and set against HSE06's band edges", "program": "VASP 6.6.1, with our DFT code for the band edges and the permittivity, and pydefect 0.10.1 for the correction", "known_error": "Twenty-four acceptors' levels were 0.26 eV from measured ones on average, and mostly too deep; formation energies were 0.5 eV off for Schottky and Frenkel pairs, nearly all in halides, and a like calculation of neutral oxygen vacancies was 0.8 eV off."}, "notes": ["This method can miss carriers that trap themselves on low-spin Co in its oxides, so it may miss one on Ir and Rh here, and a shallow level may in truth be deep.", "Only the nearest neighbours are listed, so longer bonds may be left out.", "The remaining notes are on the crystal's structure and ground state.", "The gap in r²SCAN is typically 20 to 30% too narrow, by our tests."], "values": {"host_band_gap_eV": 1.73, "stable_charges": [0, -1], "transition_levels": [{"charges": "0/-1", "above_valence_band_eV": 0.02, "below_conduction_band_eV": 1.71, "kind": "shallow acceptor"}], "formation_energy_with_fermi_level_at_valence_band_top_eV": {"0": 0.71, "-1": 0.73}, "formation_energy_with_fermi_level_in_mid_gap_eV": -0.14, "growth_for_these_energies": {"favours_the_defect": "most", "chemical_potentials_from_elements_at_0_K_eV": {"Sn": -0.14, "As": -0.87}, "in_equilibrium_with": ["solid Ti₃Rh₂IrAs₃ from our own calculations", "solid TiIrSn (structure by analogy)"]}}, "structure": {"cell": {"a": 7.2, "b": 4.158, "c": 13.784, "beta": 100.03}, "sites": [["Ti", "1a", 0, 0, 0], ["Ti", "1a", 0.2481, 0, 0.7498], ["Ti", "1a", 0.4985, 0, 0.5006], ["Ti", "1a", 0.7496, 0, 0.2486], ["Ti", "1b", 0.0017, 0.5, 0.5008], ["Ti", "1b", 0.2491, 0.5, 0.2484], ["Ti", "1b", 0.4999, 0.5, 0.0008], ["Ti", "1b", 0.7517, 0.5, 0.751], ["Rh", "1a", 0.187, 0, 0.5628], ["Rh", "1a", 0.6875, 0, 0.0615], ["Rh", "1a", 0.9373, 0, 0.8132], ["Rh", "1b", 0.1865, 0.5, 0.0616], ["Ir", "1a", 0.4375, 0, 0.3124], ["Ir", "1b", 0.4377, 0.5, 0.813], ["Ir", "1b", 0.688, 0.5, 0.5627], ["Ir", "1b", 0.9373, 0.5, 0.3127], ["As", "1a", 0.1251, 0, 0.3755], ["As", "1a", 0.3745, 0, 0.1239], ["As", "1a", 0.6256, 0, 0.8752], ["As", "1a", 0.8759, 0, 0.6259], ["As", "1b", 0.1239, 0.5, 0.875], ["As", "1b", 0.374, 0.5, 0.625], ["As", "1b", 0.6247, 0.5, 0.375], ["As", "1b", 0.8744, 0.5, 0.1241]], "relaxed_in": "r²SCAN", "starting_structure": "a calculated one from the Open Quantum Materials Database"}, "ground_state": {"method": "r²SCAN", "program": "our DFT code", "energy_above_hull_meV_per_atom": 0, "magnetic_order": "none"}, "notes_on_the_results": {"notes": ["Charges from +1 to −1 were calculated, in a supercell of 96 atoms whose images lie 11.0 Å apart. There, at one mean-value k-point, away from Γ, VASP relaxed nine defect structures with PBEsol, and then, with r²SCAN, the best at each charge that the defect held. A relaxation stops, often at its first step in the second functional, once it is predicted to gain under 4 meV more in the first or 8 meV in the second, and that gain is counted. One that runs out of steps may have up to 50 meV left. The size correction (after Kumagai and Oba) uses a static permittivity of 24. Of three sites it is on the one that is lowest at a charge of −1, by 0.15 and 0.16 eV in PBEsol. Its other charges were started only there, and on another site its levels may differ. Of the eight sites that As has, only three were calculated.", "Aligned by the mean electrostatic potential, HSE06's valence-band top lies 0.23 eV below r²SCAN's, and its conduction-band bottom 0.38 eV above r²SCAN's, whose gap is 1.12 eV with the supercell's settings. These values leave out spin–orbit coupling, which narrows the ground state's gap by 0.10 eV. Unless it is said below, a deep level stays put while those edges move, so its depth changes by that edge's shift.", "The level (0/−1) is shallow: no deeper state of its hole was found by a search that began in PBEsol, and a hydrogen-like model with a calculated band mass of 0.85 free-electron masses binds it by roughly 0.02 eV.", "At a charge of −1, it has 4 Ir at 2.64 Å and 6 Ti at 2.97 Å, where As had 4 Ir at 2.55 Å and 6 Ti at 2.95 Å.", "With the Fermi level less than 1.00 eV below the conduction-band bottom its energy is below zero, so it would form until it had pushed the Fermi level back."]}, "run_times": {"this_property": ["Our DFT code, r²SCAN single point (24 atoms, 30 k-points): 29 s on 4 vCPUs (AMD EPYC).", "Our DFT code, HSE06 single point with band energies (24 atoms, 40 k-points, bands at 4 k-points): 4.5 min on 32 vCPUs (AMD EPYC).", "Our DFT code, r²SCAN single point with band energies (24 atoms, 48 k-points, bands at 4 k-points): 16 s on 16 vCPUs (AMD EPYC).", "Our DFT code, r²SCAN DFPT Γ-point phonons, permittivity and Born charges with their ground state (24 atoms, 70 k-points, further k-points of its own for the field's response): 5.5 min on 16 vCPUs (AMD EPYC).", "pydefect, finite-size charge corrections, 8 runs: 2 to 4 s each on 4 vCPUs (Intel Xeon), summing to 23 s.", "Its runs, timed or not, include those on the perfect crystal, and any on an element, but not those behind its hull of competing phases."]}}